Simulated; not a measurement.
{"formula": "RbNiCl3", "space_group": "P6_3/mmc", "property": "band gap and magnetic moments under pressure", "method": {"name": "r²SCAN+U (U = 2.4 eV on Ni), from cells of slightly less and more volume with the shape and atoms relaxed, at 0 K", "program": "dft", "known_error": "In our tests of r²SCAN on nine mostly stiff crystals without moments, the gap's dE/d ln V was on average 1.0 eV from the measured one and its dE/dP 7 meV per GPa, though a soft crystal's error per GPa can be many times that, and those tests say nothing of a magnet's slopes."}, "notes": ["The remaining notes are on the crystal's structure and ground state.", "In our tests on five chlorides and bromides, the gap in r²SCAN with a U was up to 1.5 eV too narrow.", "r²SCAN+U can choose the wrong magnetic order, or give one to a crystal that really has none."], "caution": "Some of these results are doubtful; see the notes after them.", "structure": {"cell": {"a": 6.997, "c": 5.928}, "sites": [["Rb", "2c", "1/3", "2/3", 0.25], ["Ni", "2a", 0, 0, 0], ["Cl", "6h", 0.8425, 0.685, 0.25]], "relaxed_in": "r²SCAN+U (U = 2.4 eV on Ni)", "starting_structure": "a measured one from the Crystallography Open Database"}, "values": {"gap_slope_with_pressure_meV_per_GPa": -31.7, "gap_slope_with_log_volume_eV": 0.64, "least_direct_gap_slope_with_log_volume_eV": 0.73, "log_moment_slope_with_log_volume": 0.03, "hydrostatic_bulk_modulus_GPa": 20.1}, "ground_state": {"method": "r²SCAN+U", "program": "dft", "energy_above_hull_meV_per_atom": 0, "band_gap_eV": 3.38, "magnetic_order": "antiferromagnetic"}, "notes_on_the_results": {"notes": ["With 2% less and more volume (steps of 0.02 in ln V), and the shape and atoms relaxed, in the same magnetic order, the pressure changes by +0.42 and −0.38 GPa, which is a bulk modulus of 20.1 GPa. Each 1% of volume changes a by 0.38% and c by 0.24%.", "The r²SCAN+U gap changes by −13 meV when squeezed and by +12 meV when stretched, so dE/d ln V is 0.64 eV and dE/dP is −31.7 meV per GPa.", "The least direct gap changes by −15 meV when squeezed and by +14 meV when stretched, so its dE/d ln V is 0.73 eV and its dE/dP is −36.4 meV per GPa.", "The integral of the spin density's size, which is 0.39 μB per atom, changes by −0.07% when squeezed and by +0.06% when stretched, so d ln m/d ln V is 0.03.", "A slope of under 1 eV in the volume is within the method's error, so even its sign is unsure."]}, "run_times": {"this_property": ["r²SCAN+U relaxation in a fixed cell, 6 runs (20 atoms, 80 k-points, spin-polarised): from 23 s (2 steps) to 31 s (3 steps) on 16 vCPUs (AMD EPYC), summing to 2.7 min.", "r²SCAN+U single point with band energies, 3 runs (20 atoms, 80 k-points, spin-polarised): from 21 s to 25 s (both of those: bands at 29 k-points) on 16 vCPUs (AMD EPYC), summing to 69 s.", "Together these used 61 vCPU-minutes."]}}